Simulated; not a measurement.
{"formula": "HgTe0.629S0.371", "space_group": "F-43m", "property": "random alloy", "of": {"alloy": "HgTe1-xSx", "x": 0.371}, "method": {"name": "r²SCAN+rVV10 on a special quasirandom cell of 70 atoms, at 0 K and without the entropy of mixing; the gap is HSE06's without spin–orbit coupling, self-consistent on one k-point, plus what a dense mesh adds in the end members, and with degenerate band edges averaged", "program": "The DFT code, and icet 4.0 for the arrangement", "known_error": "In our tests on seven alloys with a gap and no moments, whose interaction parameters were between 0 and 0.25 eV, those lay 0.03 eV from measured or fitted values on average, usually above."}, "notes": ["HgTe's gap counts as negative, since its bands are inverted.", "The distances are means over each shared site's 4 nearest atoms.", "The formation energy is relative to solid Hg, trigonal Te and orthorhombic S₈.", "Our list of phases has no other structure of this formula, so none was compared."], "structure": {"cell": {"a": 6.28}, "sites": [["Hg", "4a", 0, 0, 0], [{"Te": 0.629, "S": 0.371}, "4c", 0.25, 0.25, 0.25]], "relaxed_in": "r²SCAN+rVV10", "starting_structure": "one between the relaxed HgTe and HgS, both begun in the structure of HgTe, which is a measured one from the Crystallography Open Database"}, "values": {"band_gap_eV": null, "end_members_gaps_in_this_structure_eV": {"HgTe": -0.09, "HgS": 0.39}, "mixing_energy_meV_per_atom": 17.9, "interaction_parameter_eV_per_shared_site": 0.153, "formation_energy_eV_per_atom": -0.158, "density_g_per_cm3": 7.85, "volume_Å3_per_atom": 30.96, "volume_above_vegards_law_percent": -0.5, "mean_nearest_neighbour_distances_Å": {"Hg–Te": 2.81, "Hg–S": 2.59}}, "ground_state": {"method": "r²SCAN+rVV10", "program": "dft", "energy_above_hull_meV_per_atom": 34}, "notes_on_the_results": {"notes": ["Its gap in HSE06 has no value. Taken as they stand, this cell's levels give −0.05 eV, but the s-like level lies among the p-like ones, so the gap is within about 0.1 eV of zero, and may be inverted.", "Among measured and predicted phases the hull is of HgTe (F-43m) and HgS (P3_221), and lies 16 meV per atom below the end members in this structure, from which the mixing energy is taken.", "The structure is the supercell's average, in HgTe's symmetry, and the atoms lie up to 0.53 Å from its sites. A learned potential took the relaxation's first steps, and DFT finished it."]}, "run_times": {"this_property": ["r²SCAN+rVV10 single point, 10 runs (2 atoms): from 2 s (1,024 k-points, light settings) to 38 s (9×9×9 k-mesh, spin-polarised, light settings) on 4 vCPUs, summing to 92 s.", "r²SCAN+rVV10 relaxation, 4 runs (2 atoms): from 7 s (12×12×12 k-mesh, 4 steps) to 98 s (11×11×11 k-mesh, 7 steps) on 4 vCPUs, summing to 2.1 min.", "r²SCAN+rVV10 relaxation (70 atoms, 2×2×2 k-mesh, 6 steps): 19 min on 16 vCPUs (Intel Xeon).", "r²SCAN+rVV10 single point with band energies, 8 runs (2 atoms): from 3 s (9×9×9 k-mesh, bands at 2 k-points) to 19 s (9×9×9 k-mesh, bands at 108 k-points) on 4 vCPUs, summing to 67 s.", "r²SCAN+rVV10 single point with band energies (70 atoms, 1 k-point, bands at 1 k-point): 64 s on 16 vCPUs (AMD EPYC).", "r²SCAN+rVV10 single point with density of states (2 atoms, 2,000 k-points): 17 s on 4 vCPUs (Intel Xeon).", "r²SCAN+rVV10+SOC single point with density of states (2 atoms, 2,000 k-points): 9 s on 16 vCPUs (Intel Xeon).", "r²SCAN+rVV10+SOC single point with band energies, 3 runs (2 atoms): from 7 s (35 k-points, bands at 1 k-point) to 50 s (2,000 k-points, bands at 8 k-points) on 4 vCPUs (Intel Xeon), summing to 71 s.", "r²SCAN+rVV10+SOC single point with band energies (70 atoms, 1 k-point, bands at 1 k-point): 33 min on 16 vCPUs (AMD EPYC).", "The learned potential PET-MAD, first guess at the structure, which DFT may not use (2 atoms): 8 s on 4 vCPUs (Intel Xeon).", "The learned potential PET-MAD, relaxations of the shaken end members, with the choice of their supercell (70 atoms): 26 s on 4 vCPUs (AMD EPYC).", "HSE06 single point with band energies, 4 runs (2 atoms, bands at 1 k-point): from 5 s to 15 s (both of those: 35 k-points) on 16 vCPUs, summing to 40 s.", "icet and the learned potential PET-MAD, search for a special quasirandom structure, and its relaxation to start DFT from (70 atoms): 46 s on 4 vCPUs (AMD EPYC).", "HSE06 single point with unfolded bands (70 atoms, 1 k-point, bands at 1 k-point): 14 min on 32 vCPUs (Intel Xeon).", "Together these used 22 vCPU-hours.", "Of these, the runs added for a random alloy's supercell used 22 vCPU-hours.", "Its runs, timed or not, include those on its pure end members."]}}